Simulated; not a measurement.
{"formula": "CrMn5Ru2", "space_group": "C2", "property": "electric field gradients and quadrupole couplings", "method": {"name": "r²SCAN", "program": "dft", "known_error": "In our tests on 74 crystals, none a known magnet or with a U, 83 quadrupole couplings lay typically 10% from the measured ones, but small ones can be far off, and in four salts with nearly degenerate d orbitals Fe's Mössbauer splittings were mostly 1.6 to 3 times too large."}, "notes": ["The gradients are for atoms at rest. Vzz is the tensor's principal value of largest size. A coupling is the size of eQVzz/h, for the isotope's tabulated quadrupole moment Q (Stone, IAEA, INDC(NDS)-0833, 2021). A site's number counts its element's sites in the structure's order.", "The gradients are those of the magnetic state, whose order, uneven filling of the orbitals or slight distortion can give a site a gradient or an asymmetry that the structure's symmetry forbids. Where it makes a site's atoms differ, the largest is given. An NQR line leaves out the hyperfine field of that order, which would split it.", "The remaining notes are on the crystal's structure and ground state.", "r²SCAN puts the magnetic metals Cr, Fe and Co too low in energy beside many of their compounds, so one that has been made can seem unstable, most of all where that element is among its competing phases.", "r²SCAN can give a metal moments that are too large, or that the real one lacks, and can choose the wrong order.", "r²SCAN's large moments on Mn made several metals' volumes over 5% too large in our tests."], "caution": "Some of these results are doubtful; see the notes after them.", "values": {"sites": {"Cr": {"Vzz_1e21_V_per_m2": 1.73, "asymmetry": 0.37, "isotope": "53Cr", "quadrupole_coupling_size_MHz": 6.27, "highest_NQR_line_MHz": 3.21}, "Mn1": {"Vzz_1e21_V_per_m2": -1.79, "asymmetry": 0.13, "Vzz_axis": "along b", "isotope": "55Mn", "quadrupole_coupling_size_MHz": 14.3, "highest_NQR_line_MHz": 4.26}, "Mn2": {"Vzz_1e21_V_per_m2": -1.84, "asymmetry": 0.23, "Vzz_axis": "along b", "isotope": "55Mn", "quadrupole_coupling_size_MHz": 14.6, "highest_NQR_line_MHz": 4.35}, "Mn3": {"Vzz_1e21_V_per_m2": -1.79, "asymmetry": 0.45, "Vzz_axis": "along b", "isotope": "55Mn", "quadrupole_coupling_size_MHz": 14.3, "highest_NQR_line_MHz": 4.13}, "Mn4": {"Vzz_1e21_V_per_m2": 2.73, "asymmetry": 0.68, "Vzz_axis": "at 44° to its shortest bond (to Cr)", "isotope": "55Mn", "quadrupole_coupling_size_MHz": 21.8, "highest_NQR_line_MHz": 6.08}, "Ru": {"Vzz_1e21_V_per_m2": -2.49, "asymmetry": 0.91, "isotope": "101Ru", "quadrupole_coupling_size_MHz": 27.7, "highest_NQR_line_MHz": 7.43}}}, "structure": {"cell": {"a": 5.232, "b": 8.211, "c": 5.234, "beta": 102.51}, "sites": [["Cr", "2a", 0, 0, 0], ["Mn", "2a", 0, 0.5065, 0], ["Mn", "2b", 0, 0.0097, 0.5], ["Mn", "2b", 0, 0.495, 0.5], ["Mn", "4c", 0.2419, 0.7548, 0.2424], ["Ru", "4c", 0.2483, 0.2519, 0.2563]], "relaxed_in": "r²SCAN", "starting_structure": "a calculated one from the Alexandria database"}, "ground_state": {"method": "r²SCAN", "program": "dft", "energy_above_hull_meV_per_atom": 46, "magnetic_order": "antiferromagnetic"}, "notes_on_the_results": {"notes": ["By Löwdin's projections, Mn2's d orbitals hold 5.56 electrons, and dxy + dx²−y² − (dxz + dyz)/2 − dz² is +0.01, with z along the axis of Vzz; Mn3's d orbitals hold 5.58 electrons, and dxy + dx²−y² − (dxz + dyz)/2 − dz² is 0.00, with z along the axis of Vzz; Mn4's d orbitals hold 5.59 electrons, and dxy + dx²−y² − (dxz + dyz)/2 − dz² is −0.01, with z along the axis of Vzz. These counts move charge from anions to cations, so they compare only between sites with like neighbours, and to about 0.03 electron. A positive imbalance makes Vzz more positive, but uneven p orbitals, which aren't counted, often outweigh it.", "At Cr and Ru, a coarser mesh of k-points may change the gradient by up to a quarter, or by 0.04 × 10²¹ V/m² where it is small.", "Where the asymmetry is near 1, Vzz's sign and axis say little.", "The remaining notes are on the crystal's structure and ground state.", "The crystal's relaxation began in space group P2 with 8 atoms in the primitive cell, and didn't keep that symmetry."]}, "run_times": {"this_property": ["r²SCAN single point with electric field gradients, 2 runs (16 atoms, spin-polarised): 2.2 min (384 k-points) and 9.6 min (864 k-points) on 16 vCPUs (Intel Xeon).", "r²SCAN single point (16 atoms, 384 k-points, spin-polarised): 3.9 min on 16 vCPUs (Intel Xeon).", "Together these used 4.2 vCPU-hours."]}}